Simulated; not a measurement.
{"formula": "Zr2Pt2GaBi", "space_group": "I-42d", "property": "point defect", "of": {"defect": "interstitial H"}, "method": {"name": "HSE06 supercell at one k-point, with the atoms held where r²SCAN left them after a search in PBEsol, and corrected for its size", "program": "VASP 6.6.1, with our DFT code for the band gap and the permittivities, our DFT code for the step to the valence-band top, and pydefect 0.10.1 for the correction", "known_error": "Hydrogen's levels were 0.09 eV from measured ones on average in eight semiconductors. Any check of this hybrid's levels against measurement, here or in the notes, used r²SCAN's step from the supercell's highest filled level to the valence-band top. None was repeated with the hybrid's own step, which is used here. That step is calculated in our DFT code, and is taken to be the same in VASP."}, "notes": ["Only its likeliest places were calculated, so a lower one may have been missed. Only the nearest neighbours are listed, so longer bonds may be left out.", "The remaining notes are on the crystal's structure and ground state.", "In an intermetallic compound, boride, carbide or silicide of a transition metal, the gap in r²SCAN can be too wide as well as too narrow.", "With spin–orbit coupling a gap in r²SCAN is usually too narrow, so it needn't be nearer the real one than the gap without."], "structure": {"cell": {"a": 6.359, "c": 12.672}, "sites": [["Zr", "8c", 0, 0, 0.2442], ["Pt", "8d", 0.2343, 0.25, 0.125], ["Ga", "4a", 0, 0, 0], ["Bi", "4b", 0, 0, 0.5]], "relaxed_in": "r²SCAN", "starting_structure": "a calculated one from the Open Quantum Materials Database"}, "values": {"host_band_gap_eV": 1.25, "stable_charges": [1, -1], "transition_levels": [{"charges": "+1/-1", "above_valence_band_eV": 0.84, "below_conduction_band_eV": 0.4}]}, "ground_state": {"method": "r²SCAN", "program": "our DFT code", "energy_above_hull_meV_per_atom": 0, "magnetic_order": "none"}, "notes_on_the_results": {"notes": ["Charges from +1 to −1 were calculated, in a supercell of 60 atoms whose images lie 11.9 Å apart. There, at one mean-value k-point, away from Γ, VASP relaxed 14 defect structures with PBEsol, and then, with r²SCAN, the best at each charge that the defect held. A relaxation stops, often at its first step in the second functional, once it is predicted to gain under 4 meV more in the first or 8 meV in the second, and that gain is counted. One that runs out of steps may have up to 50 meV left. The size correction (after Kumagai and Oba) uses a static permittivity of 22.", "VASP then ran HSE06 on three of the defect's structures and on the perfect cell, with the atoms held. Those are the states that were stable in r²SCAN or might become so, and the hybrid hasn't tested any other charge. The valence-band top is the perfect cell's highest level, moved by HSE06's own step from its k-point to the true top, and the gap of 1.2 eV is HSE06's by our DFT code. These values leave out spin–orbit coupling, which narrows the ground state's gap by 0.14 eV. The step from the perfect cell's highest filled level to the valence-band top is 0.19 eV, by two HSE06 runs in our DFT code on r²SCAN's structures: the perfect supercell at its one k-point, and the crystal's own cell on a k-mesh. Having only one k-point shifts that level, usually downwards through the exact exchange, and counting the step from it cancels that error.", "As the Fermi level rises through the gap, the defect's charge goes from +1 to −1. (+1/−1) lies 0.84 eV above the valence-band top and 0.40 eV below the conduction-band bottom. It takes more than one electron at once (negative U), and there the charge 0 lies 0.38 eV higher by a hydrogen-like estimate.", "Counting from the valence-band top, the study from r²SCAN's energies, in the same gap, has (+1/−1) at 0.91 eV.", "At a charge of +1, it has 1 Pt at 1.68 Å and 1 Ga at 1.85 Å. At a charge of −1, it has 2 Zr at 2.17 to 2.28 Å and 2 Ga at 2.58 Å."]}, "run_times": {"this_property": ["Our DFT code, r²SCAN single point (12 atoms, 32 k-points): 12 s on 4 vCPUs (AMD EPYC).", "Our DFT code, HSE06 single point with band energies (12 atoms, 75 k-points, bands at 1 k-point): 83 s on 16 vCPUs (AMD EPYC).", "Our DFT code, r²SCAN single point with band energies (12 atoms, 75 k-points, bands at 4 k-points): 15 s on 4 vCPUs (AMD EPYC).", "Our DFT code, r²SCAN DFPT Γ-point phonons, permittivity and Born charges with their ground state (12 atoms, 5×5×5 k-mesh, further k-points of its own for the field's response): 84 s on 16 vCPUs (AMD EPYC).", "pydefect, finite-size charge corrections, 16 runs: 2 to 3 s each on 4 vCPUs (AMD EPYC), summing to 37 s.", "Our DFT code, HSE06 single point of the perfect supercell for the step to the valence-band top (60 atoms, 1 k-point): 43 s on 16 vCPUs (Intel Xeon).", "Our DFT code, HSE06 single point with band edges for the step to the valence-band top (12 atoms, 100 k-points): 56 s on 16 vCPUs (Intel Xeon).", "Its runs, timed or not, include those on the perfect crystal, and the semilocal search for the defect's structures."]}}